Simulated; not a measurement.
{"formula": "InF3", "space_group": "R-3c", "property": "surface energy and band edges", "of": {"face": "(0 1 -1 5)", "termination": "half a plane of In, with F at 0.29 Å beneath it as cut"}, "method": {"name": "r²SCAN on a slab, with HSE06 for the band edges that are marked so", "program": "dft", "known_error": "In our tests on ten faces, ionisation energies were on average 0.4 eV off in HSE06 and 0.8 in r²SCAN, and up to 1.1 and 1.7 too low (MgO), and seven faces' affinities 0.3 and 0.4 eV off on average, and up to 0.9 and 1.2; the surface energy is untested."}, "notes": ["The band edges are the crystal's own, and leave out the face's states in the gap.", "The cut leaves half of one plane on each side, and a face that ends in a whole plane can have very different values.", "The cut breaks 10.4 In–F (2.08 Å) bonds per nm², for the two new faces together.", "The slab is bare and stoichiometric. A learned potential (PET-OMat) chose its cut and starting positions, from which r²SCAN relaxed it, with its middle held. A reconstruction may have been missed.", "The remaining notes are on the crystal's structure and ground state.", "The gap of a halide in r²SCAN is typically 25 to 35% too narrow, by our tests."], "caution": "Some of these results are doubtful; see the notes after them.", "values": {"surface_energy_J_per_m2": 0.64, "ionisation_energy_eV": 11.34, "electron_affinity_eV": 6.21, "ionisation_energy_hse06_eV": 12.4, "electron_affinity_hse06_eV": 5.94, "gap_at_face_eV": 3.01, "filled_surface_states_above_valence_top_eV": 2.12, "tensile_surface_stress_averaged_over_directions_N_per_m": 0.4, "outer_atoms_move_out_from_slab_middle_A": {"In": -1.88}}, "structure": {"cell": {"a": 5.294, "c": 14.604}, "sites": [["In", "6b", 0, 0, 0], ["F", "18e", 0.3667, 0, 0.25]], "relaxed_in": "r²SCAN", "starting_structure": "a measured one from the Crystallography Open Database", "slab": {"atoms": 128, "thickness_A": 19.7, "surface_cell": {"a": 9.44, "b": 10.59, "gamma": 106.3}}}, "ground_state": {"method": "r²SCAN", "program": "dft", "energy_above_hull_meV_per_atom": 0, "magnetic_order": "none"}, "notes_on_the_results": {"notes": ["Relaxing forms new In–F bonds of 2.02 Å in place of severed ones.", "It moves In atoms by up to 2.4 Å, so the values are of a face that has rearranged, and may no longer end as it was cut."]}, "run_times": {"this_property": ["The learned potential PET-OMat, first guess at the structure, which DFT may not use (8 atoms): 10 s on 4 vCPUs (AMD EPYC).", "The learned potential PET-OMat, screening and relaxations of candidate slabs, 3 runs (at most 128 atoms): from 68 s (1 face) to 8.2 min (13 faces) on 16 vCPUs (Intel Xeon), summing to 11 min.", "r²SCAN relaxation in a fixed cell, 7 runs (cell with vacuum): from 13 s (24 atoms, 12 k-points, 7 steps) to 2.3 min (128 atoms, 4 k-points, 7 steps) on 16 vCPUs (AMD EPYC), summing to 6.3 min.", "r²SCAN single point, 8 runs (cell with vacuum): from 9 s (24 atoms, 16 k-points) to 65 s (128 atoms, 6 k-points) on 16 vCPUs (AMD EPYC), summing to 3.8 min.", "r²SCAN single point, 5 runs: from 8 s (8 atoms, 112 k-points) to 43 s (48 atoms, 6 k-points, cell with vacuum) on 4 vCPUs (AMD EPYC), summing to 1.8 min.", "r²SCAN single point with band energies, 3 runs (cell with vacuum): from 39 s (40 atoms, 16 k-points, bands at 38 k-points) to 1.8 min (128 atoms, 6 k-points, bands at 14 k-points) on 16 vCPUs (AMD EPYC), summing to 4.3 min.", "r²SCAN single point with band energies, 2 runs (8 atoms, bands at 1 k-point): 5 s (50 k-points) and 5 s (4×4×4 k-mesh) on 4 vCPUs (AMD EPYC).", "HSE06 single point with band energies (8 atoms, 50 k-points, bands at 2 k-points): 10 s on 16 vCPUs (AMD EPYC).", "HSE06 single point (80 atoms, 4 k-points, cell with vacuum): 1.9 h on 32 vCPUs (AMD EPYC).", "HSE06 single point, 2 runs (cell with vacuum): 4.1 min (24 atoms, 9 k-points) and 8.4 min (48 atoms, 6 k-points) on 16 vCPUs (AMD EPYC).", "Together these used 73 vCPU-hours.", "These runs were for 4 cuts of its faces together."]}}